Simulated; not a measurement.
{"formula": "Cs2CrPu2Se6", "space_group": "C2/m", "property": "magnetic ground state among collinear orders", "method": {"name": "r²SCAN+rVV10", "program": "dft", "known_error": "On compounds of Ce, Yb and the actinides in our tests, it told rightly whether a magnet has a net moment or is an antiferromagnet in 29 of 41, and gave moments to 30 of 43 that have no magnetic order."}, "notes": ["The moments are spins alone, and a site's is that within a sphere whose radius is about 0.4 of its atom's shortest bond.", "A label such as Se1 counts that element's sites, in the structure's order.", "The values with spin–orbit coupling rest on a further run, with no atom moved and the spins started along c. All the others leave it out. A small change in an actinide's spin doesn't show that the coupling matters little.", "The polarisation is averaged over about 0.1 eV.", "A partly filled 5f shell has several states in r²SCAN, and a calculation can end in one that is up to 0.1 eV per atom above the lowest, with another gap and another ranking of the magnetic orders.", "The moments on plutonium are the spins alone, without the orbital moment, which opposes the spin and is usually as large or larger. The real moments on plutonium, and their order, may be quite different, or they may vanish. With five 5f electrons plutonium's real moment is about 1 μB at most, and with six it is zero, so a larger spin here doesn't mean a larger real moment.", "Without a U, r²SCAN+rVV10 can turn an insulating sulfide or selenide with moments into a metal, as r²SCAN did GaV₄S₈ in our tests, though most such metals had no gap in HSE06 either.", "r²SCAN+rVV10 can give a metal moments that are too large, or that the real one lacks, and can choose the wrong order."], "caution": "Some of these results are doubtful; see the notes after them.", "values": {"magnetic_order": "ferromagnetic", "kind_of_order_is_decided_in_this_method": false, "net_moment_μB_per_formula_unit": 12.0, "magnetisation_T": 0.39, "site_moments_μB": {"Cr": 3.0, "Pu": 4.53, "Se1": -0.11, "Se2": -0.12}, "spin_polarisation_at_fermi_level_percent": 100, "whole_band_gap_of_the_insulating_spin_eV": 2.58, "with_spin_orbit": {"sizes_of_spin_moments_μB": {"Cr": 3.01, "Pu": 4.33}, "net_spin_moment_μB_per_formula_unit": 11.72}, "without_it_on_the_same_k_points": {"sizes_of_spin_moments_μB": {"Cr": 3.0, "Pu": 4.53}, "net_spin_moment_μB_per_formula_unit": 12.0}, "list_of_orders": [{"order": "parallel spins", "energy_meV_per_magnetic_atom": 0}, {"order": "spins opposed in none of the Cr–Pu pairs at 3.96 Å, none of the Pu–Pu pairs at 3.97 Å, none at 4.09 Å and all at 8.74 Å", "energy_meV_per_magnetic_atom": 0.1}, {"order": "spins opposed in half of the Cr–Pu pairs at 3.96 Å, half of the Pu–Pu pairs at 3.97 Å, 1/4 at 4.09 Å and 1/4 at 8.74 Å", "energy_meV_per_magnetic_atom": 20}, {"order": "spins opposed in all of the Cr–Pu pairs at 3.96 Å, none of the Pu–Pu pairs at 3.97 Å, none at 4.09 Å and all at 8.74 Å", "energy_meV_per_magnetic_atom": 29}, {"order": "Cr opposed to Pu (spins opposed in all of the Cr–Pu pairs at 3.96 Å, none of the Pu–Pu pairs at 3.97 Å, none at 4.09 Å and none at 8.74 Å)", "energy_meV_per_magnetic_atom": 30}]}, "structure": {"cell": {"a": 7.159, "b": 11.895, "c": 8.761, "beta": 105.74}, "sites": [["Cs", "4g", 0, 0.1752, 0], ["Cr", "2c", 0, 0, 0.5], ["Pu", "4h", 0, 0.3331, 0.5], ["Se", "4i", 0.2394, 0, 0.3223], ["Se", "8j", 0.2177, 0.1533, 0.6778]], "relaxed_in": "r²SCAN+rVV10", "starting_structure": "a calculated one from the Alexandria database"}, "ground_state": {"method": "r²SCAN+rVV10", "program": "dft", "energy_above_hull_meV_per_atom": 58}, "notes_on_the_results": {"notes": ["By their coarse meshes of k-points, the list's energies can be several meV off.", "The magnetic order is undecided, since the lowest states are too close to rank with confidence. One of them has opposed spins and no net moment, and the values are for another.", "This is the lowest state found from 12 collinear starts. The list's distances and energies, per Cr or Pu atom, are from rougher runs with fewer k-points, on the structure relaxed from parallel spins. With the full k-points, and relaxed only where that promised a gain, the best other state lies 0.1 meV per Cr or Pu atom higher. The list leaves out further states, from +21 up.", "The ground state's Fermi level lies less than 0.1 eV above a gap of about 0.4 eV, with 1 electron between them for every 11 atoms. It is a half-metal, with its gap in the minority spin. r²SCAN puts the filled 5f levels of plutonium too high and the empty ones too low, which can close a gap, and then makes its magnetic order and spin polarisation unreliable."]}}